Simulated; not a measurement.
{"formula": "Ba6Ge5N2", "space_group": "Pmmn", "property": "plasma frequency and Fermi velocity", "method": {"name": "r²SCAN", "program": "The DFT code and BoltzTraP2 26.3.1", "known_error": "In our tests on 28 metals, its plasma frequencies missed the measured ones by 13% in the median and were mostly too high, most of all in the magnets Fe and FeSn, at 1.7 and 2.6 times the measured."}, "notes": ["BoltzTraP2 interpolated the bands from 896 irreducible k-points. The sums over the Fermi surface are at 300 K, without spin–orbit coupling. The plasma frequency is Drude's, unscreened. All electrons are taken to have one mean free path λ, which isn't calculated. Correlations that make electrons heavier are left out."], "caution": "Some of these results are doubtful; see the notes after them.", "values": {"plasma_frequency_eV": 1.54, "rms_fermi_velocity_1e5_m_per_s": 3.89, "resistivity_times_mean_free_path_1e-16_ohm_m2": 85.6, "lowest_plasma_frequency_eV": 0.29, "highest_plasma_frequency_eV": 2.61, "resistivity_times_mean_free_path_along_best_axis_1e-16_ohm_m2": 29.9, "resistivity_times_mean_free_path_along_worst_axis_1e-16_ohm_m2": null}, "structure": {"origin_choice": 2, "cell": {"a": 4.184, "b": 18.941, "c": 9.666}, "sites": [["Ba", "2a", 0.25, 0.25, 0.2453], ["Ba", "2b", 0.25, 0.75, 0.1556], ["Ba", "4e", 0.25, 0.0669, 0.8872], ["Ba", "4e", 0.25, 0.6105, 0.4645], ["Ge", "2a", 0.25, 0.25, 0.5907], ["Ge", "4e", 0.25, 0.0575, 0.2597], ["Ge", "4e", 0.25, 0.6175, 0.8464], ["N", "4e", 0.25, 0.17, 0.7082]], "relaxed_in": "r²SCAN", "starting_structure": "a calculated one from the Materials Project"}, "ground_state": {"method": "r²SCAN", "program": "dft", "energy_above_hull_meV_per_atom": 0, "magnetic_order": "none"}, "notes_on_the_results": {"notes": ["The plasma frequency is 2.61 eV along a, 0.43 along b and 0.29 along c, with a root mean square of 1.54.", "The resistivity times λ is 29.9 × 10⁻¹⁶ Ω m² along a, 922 along b and 1900 along c, with a harmonic mean of 85.6. A product of over 999 isn't given as a value, since it is only rough, and the k-mesh's noise can make it far too low.", "Its free electrons move almost only along one direction. Such a metal often opens a gap by a Peierls distortion, which needs a larger cell or less symmetry than the relaxation allows."]}, "run_times": {"this_property": ["r²SCAN single point with band energies, 9 runs (26 atoms, 72 k-points): from 22 s (bands at 30 k-points) to 4.0 min (bands at 896 k-points) on 16 vCPUs (AMD EPYC), summing to 17 min.", "BoltzTraP2, band interpolation and Boltzmann transport, 5 runs (26 atoms, 6 bands): from 2 s (64 irreducible k-points) to 6 s (896 irreducible k-points) on 4 vCPUs, summing to 17 s.", "Together these used 4.5 vCPU-hours."]}}